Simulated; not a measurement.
{"formula": "Y4Bi2Sb", "space_group": "I-42d", "property": "Mössbauer parameters", "of": {"nucleus": "121Sb"}, "method": {"name": "r²SCAN+rVV10", "program": "dft", "known_error": "In our tests its isomer shifts missed 16 measured ones by 0.5 mm/s on average, and its quadrupole couplings missed 83 measured ones of various elements, three of them Sb's, by 10% in the median."}, "notes": ["The parameters are for atoms at rest. Velocities are for the γ ray of 37.13 keV. The coupling is eQVzz, for the ground level's tabulated quadrupole moment Q of −543 mb (Stone, IAEA, INDC(NDS)-0833, 2021).", "The hyperfine field rests on the calculated magnetic order, leaves out its orbital and dipolar parts, and isn't given as a value. At Sb in Pd₂MnSb it was 15% too large (Phys. Rev. C 13, OSTI 7362589).", "The isomer shift is against InSb, from the density at the nucleus by a straight line that is fitted to the measured shifts of 16 sites. In our tests that line put InSb itself at +0.47 mm/s, and not at zero. How well it ranks similar crystals hasn't been tested.", "Spin–orbit coupling is left out, which can move the gradients at and beside Bi and Sb. In our tests it moved some heavy elements' by next to nothing, and Bi's in Bi₂Se₃ by over half.", "The gradients are those of the magnetic state, whose order, uneven filling of the orbitals or slight distortion can give a site a gradient or an asymmetry that the structure's symmetry forbids.", "The remaining notes are on the crystal's structure and ground state.", "r²SCAN+rVV10 can give a metal moments that are too large, or that the real one lacks, and can choose the wrong order."], "values": {"sites": {"Sb": {"isomer_shift_mm_per_s": 1.65, "quadrupole_coupling_mm_per_s": -3.28, "Vzz_1e21_V_per_m2": 7.47, "asymmetry": 0, "Vzz_axis": "along c", "contact_hyperfine_field_T": null}}}, "structure": {"cell": {"a": 9.293, "c": 9.328}, "sites": [["Y", "16e", 0.0725, 0.1793, 0.2985], ["Bi", "8d", 0.3773, 0.25, 0.125], ["Sb", "4a", 0, 0, 0]], "relaxed_in": "r²SCAN+rVV10", "starting_structure": "a calculated one from the Alexandria database"}, "ground_state": {"method": "r²SCAN+rVV10", "program": "dft", "energy_above_hull_meV_per_atom": 44, "magnetic_order": "ferromagnetic"}, "notes_on_the_results": {"notes": ["At Sb the calculation gives a contact hyperfine field of −8.8 T, counted as positive along the crystal's net spin moment.", "By Löwdin's projections, Sb's valence shell holds 1.50 s and 3.92 p electrons, of which the p orbital along the axis of Vzz holds 1.28 electrons, and the two across it 1.32 each on average. These counts move charge from anions to cations, so they compare only between sites with like neighbours, and to about 0.03 electron. In our tests an imbalance of under 0.2 electron followed the gradient poorly. In a few test crystals an s electron was worth about −19 mm/s of shift, and a p electron +1."]}, "run_times": {"this_property": ["r²SCAN+rVV10 single point with electric field gradients, 2 runs (14 atoms, spin-polarised): 50 s (6×6×6 k-mesh) and 5.5 min (8×8×8 k-mesh) on 16 vCPUs.", "r²SCAN+rVV10 single point (14 atoms, 6×6×6 k-mesh, spin-polarised): 89 s on 16 vCPUs (Intel Xeon).", "Together these used 2.1 vCPU-hours."]}}